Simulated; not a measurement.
{"formula": "Ti2MnIr2AuGa2", "space_group": "Pmm2", "property": "Mössbauer parameters", "of": {"nucleus": "197Au"}, "method": {"name": "r²SCAN", "program": "dft", "known_error": "Those of linear gold(I) were 11 to 38% too small, and those of square-planar gold(III) up to 1.9 mm/s off, most of all where the measured one is near zero. These runs use the DFT code's usual PAW data, as the ground state did."}, "notes": ["The hyperfine field rests on the calculated magnetic order, leaves out its orbital and dipolar parts, which can be as large, and isn't given as a value. It has hardly been tested at this nucleus, and may be several times off.", "Spin–orbit coupling is left out, which can move the gradients at and beside Ir and Au. In our tests it moved some heavy elements' by next to nothing, and Bi's in Bi₂Se₃ by over half.", "The gradients are those of the magnetic state, whose order, uneven filling of the orbitals or slight distortion can give a site a gradient or an asymmetry that the structure's symmetry forbids.", "The line was fitted to shifts from −1.47 to +2.45 mm/s, so one outside that range may be further off.", "The remaining notes are on the crystal's structure and ground state.", "r²SCAN can give a metal moments that are too large, or that the real one lacks, and can choose the wrong order."], "structure": {"cell": {"a": 3.867, "b": 4.108, "c": 7.446}, "sites": [["Ti", "1a", 0, 0, 0], ["Ti", "1d", 0.5, 0.5, 0.492], ["Mn", "1b", 0, 0.5, 0.2498], ["Ir", "1b", 0, 0.5, 0.7698], ["Ir", "1c", 0.5, 0, 0.2302], ["Au", "1c", 0.5, 0, 0.7313], ["Ga", "1a", 0, 0, 0.4746], ["Ga", "1d", 0.5, 0.5, 0.0088]], "relaxed_in": "r²SCAN", "starting_structure": "a calculated one from the Open Quantum Materials Database"}, "values": {"sites": {"Au": {"isomer_shift_mm_per_s": null, "quadrupole_splitting_mm_per_s": 1.56, "Vzz_1e21_V_per_m2": 14.6, "asymmetry": 0.22, "Vzz_axis": "along c", "contact_hyperfine_field_T": null}}}, "ground_state": {"method": "r²SCAN", "program": "dft", "energy_above_hull_meV_per_atom": 150, "magnetic_order": "antiferromagnetic"}, "notes_on_the_results": {"notes": ["The parameters are for atoms at rest. Velocities are for the γ ray of 77.3 keV. The splitting has the sign of eQVzz, for the ground level's tabulated quadrupole moment Q of +547 mb (Stone, IAEA, INDC(NDS)-0833, 2021).", "At Au the isomer shift comes out as +3.57 mm/s.", "At Au the calculation gives a contact hyperfine field of zero.", "By Löwdin's projections in the DFT code, Au's d orbitals hold 9.52 electrons, and dxy + dx²−y² − (dxz + dyz)/2 − dz² is −0.03, with z along the axis of Vzz. These counts move charge from anions to cations, so they compare only between sites with like neighbours, and to about 0.03 electron. A positive imbalance makes Vzz more positive, but uneven p orbitals, which aren't counted, often outweigh it.", "The isomer shift is against a source in Pt, from the density at the nucleus by a straight line that is fitted to the measured shifts of 12 sites. It misses those by nearly a fifth of their range, so the shift isn't given as a value.", "The remaining notes are on the crystal's structure and ground state.", "The crystal's relaxation began in space group P-4m2 with 8 atoms in the primitive cell, and didn't keep that symmetry."]}, "run_times": {"this_property": ["r²SCAN single point with electric field gradients (16 atoms, 864 k-points, spin-polarised): 4.5 min on 16 vCPUs (Intel Xeon).", "r²SCAN single point with electric field gradients on a coarser k-mesh as a check (16 atoms, 396 k-points, spin-polarised): 2.9 min on 16 vCPUs (Intel Xeon).", "r²SCAN single point (16 atoms, 396 k-points, spin-polarised): 93 s on 16 vCPUs (AMD EPYC).", "Together these used 2.4 vCPU-hours."]}}